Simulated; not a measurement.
{"material": "amorphous Sn₀.₇Ta₀.₃O₂.₁₅ on GaN", "family": "amorphous insulators on GaN and silicon carbide", "design": {"channel": "GaN", "host": "Sn", "guest": "Ta", "share": 0.3, "nitrogen": 0}, "what": "one cell of amorphous Sn₀.₇Ta₀.₃O₂.₁₅", "formula": "Sn23Ta10O71", "method": "Quenched from the melt with the learned potential PET-MAD, which also gave the vibrations, and relaxed with its cell in r²SCAN (our DFT code). The gap with vibrations is from one snapshot, so its difference from the gap at rest is noisy. A gap is at Γ. It passes over one filled level for every 20 anions, and up to as many empty ones that are spread over fewer than ten atoms. The optical permittivity is from r²SCAN in VASP.", "check_against_measurements": {"summary": "Barriers for holes were compared with 18 photoemission values from three groups, mostly of simple oxides on GaN. A change of insulator within one group's values was 0.63 eV off, against 1.03 eV for predicting no change, but among the metal oxides alone it was hardly better than predicting no change. Barriers for electrons failed the same check (1.6 eV off, no better than no change), and oxynitrides, the interface's own dipole and the other properties are unchecked.", "properties": {"barrier for holes": {"bar": "missed, with an error in a change of 0.63 eV, where 0.5 was allowed and predicting no change gives 1.03", "least_change_taken_as_resolved": "0.65 eV"}}, "failed": {"barrier for electrons": "an error in a change of 1.63 eV, against a bar of 0.50 and 1.60 for predicting no change"}}, "known_limit": "Against 12 measured cases on GaN and SiC, ten of this method's conduction edges were within about 0.8 eV, as often high as low. MgO's was about 3 eV too low, and that of an oxide of Al and Ti 1.5 eV too high. So a change in the barrier for electrons between insulators was no better than predicting none.", "caveats": ["By our own rule, a cell is partly crystallised if its cations' strongest Bragg peak is over half a perfect crystal's. Glassy ones have 0.15 to 0.4 of it, and some lie between.", "The hybrid's gaps of these glasses can miss those of real films by about 2 eV either way. Silica's is 9.9 eV against a measured 8.9 (Afanas'ev and Stesmans, 2000), and MgO's barriers on GaN are 2.3 eV for holes and 0.1 for electrons, against a measured 1.2 and 2.8 (Supardan and colleagues, 2019)."], "quench_ps": 15.0, "partly_crystallised": false, "density_g_cm3": 6.11, "optical_permittivity_zz": 3.678, "gap_ev": {"r2scan": 2.439, "hse06": 3.492, "dielectric_dependent_pbe0": 4.444, "dielectric_dependent_pbe0_with_vibrations": 4.24}, "cations": {"Sn": {"anions_around": 5.348, "median_bond_angstrom": 2.033}, "Ta": {"anions_around": 6.0, "median_bond_angstrom": 1.994}}, "largest_force_left_ev_angstrom": 0.047, "structure_from_learned_potential": {"lattice_angstrom": [[11.59, 0.0, 0.0], [0.0, 11.59, 0.0], [0.0, 0.0, 11.59]], "sites_fractional": [["O", 0.3354, 0.6347, 0.1507], ["O", 0.875, 0.204, 0.5843], ["Sn", 0.8046, 0.6374, 0.8047], ["O", 0.9374, 0.2465, 0.887], ["Sn", 0.8762, 0.4793, 0.336], ["O", 0.9778, 0.3571, 0.1062], ["O", 0.5914, 0.0157, 0.724], ["O", 0.4202, 0.8413, 0.637], ["O", 0.9825, 0.5789, 0.4367], ["O", 0.7222, 0.7861, 0.8528], ["O", 0.4568, 0.6554, 0.947], ["O", 0.4172, 0.1694, 0.6138], ["Sn", 0.7666, 0.2117, 0.917], ["O", 0.1897, 0.367, 0.6877], ["O", 0.3368, 0.3543, 0.5395], ["Sn", 0.4213, 0.9094, 0.0739], ["Sn", 0.7658, 0.4765, 0.0943], ["O", 0.5978, 0.7105, 0.4262], ["Ta", 0.459, 0.735, 0.5232], ["O", 0.0813, 0.4567, 0.8874], ["Sn", 0.284, 0.5019, 0.6165], ["O", 0.2798, 0.81, 0.0335], ["Sn", 0.8485, 0.9511, 0.4055], ["Sn", 0.7883, 0.3513, 0.6291], ["O", 0.6384, 0.1054, 0.9699], ["Ta", 0.2072, 0.7284, 0.1843], ["O", 0.2997, 0.0393, 0.0478], ["O", 0.7098, 0.3485, 0.0016], ["O", 0.5348, 0.7839, 0.1485], ["O", 0.1431, 0.2375, 0.9515], ["O", 0.1767, 0.8694, 0.4546], ["O", 0.0847, 0.0916, 0.1669], ["O", 0.7442, 0.9635, 0.5369], ["Sn", 0.0045, 0.1989, 0.0538], ["O", 0.9169, 0.557, 0.1788], ["O", 0.8908, 0.0936, 0.3247], ["Ta", 0.1505, 0.9646, 0.0933], ["Sn", 0.4151, 0.3184, 0.9635], ["O", 0.355, 0.2186, 0.8439], ["O", 0.3155, 0.457, 0.9762], ["O", 0.4281, 0.2728, 0.1203], ["Sn", 0.495, 0.18, 0.2459], ["Sn", 0.0131, 0.5112, 0.0384], ["O", 0.8471, 0.1264, 0.0574], ["Sn", 0.1123, 0.9484, 0.598], ["O", 0.2661, 0.0352, 0.578], ["O", 0.4987, 0.3123, 0.3546], ["Sn", 0.4238, 0.0059, 0.6867], ["O", 0.1548, 0.6159, 0.6169], ["O", 0.027, 0.7864, 0.5944], ["O", 0.8605, 0.5468, 0.9562], ["O", 0.5611, 0.4162, 0.617], ["Ta", 0.7139, 0.6154, 0.5286], ["Sn", 0.9709, 0.1909, 0.44], ["O", 0.7758, 0.4599, 0.4926], ["O", 0.6905, 0.6373, 0.1157], ["O", 0.5154, 0.0204, 0.1628], ["O", 0.9474, 0.8135, 0.3727], ["O", 0.9876, 0.0238, 0.5151], ["Ta", 0.3098, 0.6159, 0.982], ["O", 0.4254, 0.8402, 0.4039], ["O", 0.5746, 0.6469, 0.6236], ["O", 0.7386, 0.4228, 0.2514], ["Ta", 0.2456, 0.2199, 0.6043], ["Sn", 0.6661, 0.74, 0.2622], ["O", 0.7343, 0.8999, 0.2784], ["O", 0.3765, 0.1087, 0.3593], ["O", 0.3949, 0.5419, 0.739], ["O", 0.9479, 0.3854, 0.7014], ["O", 0.972, 0.3451, 0.3777], ["Sn", 0.2337, 0.103, 0.8861], ["O", 0.5294, 0.3877, 0.8592], ["Sn", 0.7018, 0.0358, 0.1391], ["Sn", 0.5081, 0.2875, 0.5173], ["O", 0.7253, 0.8984, 0.0401], ["Sn", 0.7364, 0.0961, 0.6453], ["O", 0.1417, 0.2085, 0.4875], ["Sn", 0.6747, 0.9567, 0.8778], ["O", 0.5219, 0.8777, 0.932], ["O", 0.6638, 0.2209, 0.5421], ["O", 0.3321, 0.9826, 0.8212], ["Ta", 0.0581, 0.3271, 0.8], ["O", 0.0754, 0.8281, 0.1415], ["O", 0.7349, 0.5081, 0.7005], ["Ta", 0.5526, 0.5051, 0.7554], ["O", 0.3587, 0.6136, 0.5052], ["O", 0.0974, 0.0031, 0.9474], ["O", 0.1448, 0.1652, 0.7309], ["O", 0.6466, 0.5901, 0.873], ["O", 0.803, 0.0464, 0.8018], ["O", 0.2722, 0.8957, 0.2252], ["O", 0.1411, 0.619, 0.0681], ["Sn", 0.6103, 0.7303, 0.9877], ["O", 0.1707, 0.6807, 0.3326], ["O", 0.6658, 0.1594, 0.2466], ["Sn", 0.3065, 0.9593, 0.3857], ["O", 0.9692, 0.6839, 0.8085], ["O", 0.7743, 0.6394, 0.3662], ["O", 0.7202, 0.2518, 0.754], ["Ta", 0.052, 0.7192, 0.4447], ["O", 0.2178, 0.6652, 0.849], ["O", 0.8083, 0.6976, 0.6199], ["Ta", 0.1087, 0.7168, 0.7428], ["O", 0.1434, 0.8762, 0.7487]]}, "structure_after_r2scan": {"lattice_angstrom": [[11.78, -0.125, -0.254], [-0.125, 11.639, 0.317], [-0.254, 0.317, 11.265]], "sites_fractional": [["O", 0.3387, 0.6236, 0.1651], ["O", 0.8719, 0.2074, 0.582], ["Sn", 0.8034, 0.6356, 0.804], ["O", 0.9275, 0.2596, 0.9025], ["Sn", 0.8798, 0.4842, 0.344], ["O", 0.9902, 0.3477, 0.13], ["O", 0.5947, 0.0203, 0.7142], ["O", 0.4204, 0.8645, 0.6247], ["O", 0.9771, 0.5963, 0.439], ["O", 0.7288, 0.7768, 0.8583], ["O", 0.4531, 0.6556, 0.9545], ["O", 0.4174, 0.179, 0.6064], ["Sn", 0.7564, 0.2287, 0.932], ["O", 0.185, 0.3821, 0.6905], ["O", 0.3421, 0.3701, 0.552], ["Sn", 0.4142, 0.9203, 0.0266], ["Sn", 0.7607, 0.4797, 0.0975], ["O", 0.5933, 0.7085, 0.4257], ["Ta", 0.4649, 0.7486, 0.5269], ["O", 0.0857, 0.4523, 0.8987], ["Sn", 0.2789, 0.5144, 0.6168], ["O", 0.2839, 0.8017, 0.0321], ["Sn", 0.8604, 0.9638, 0.4003], ["Sn", 0.7922, 0.3496, 0.6326], ["O", 0.6398, 0.1008, 0.9557], ["Ta", 0.2113, 0.7152, 0.1852], ["O", 0.2789, 0.0319, 0.0557], ["O", 0.6858, 0.3549, 0.009], ["O", 0.5411, 0.783, 0.1399], ["O", 0.1319, 0.2268, 0.965], ["O", 0.1928, 0.8827, 0.4744], ["O", 0.058, 0.054, 0.1571], ["O", 0.7459, 0.9778, 0.5179], ["Sn", 0.9953, 0.1945, 0.07], ["O", 0.9183, 0.553, 0.1773], ["O", 0.9055, 0.1143, 0.3253], ["Ta", 0.134, 0.9427, 0.081], ["Sn", 0.4268, 0.3132, 0.9372], ["O", 0.3291, 0.2302, 0.8205], ["O", 0.3372, 0.4447, 0.9774], ["O", 0.4265, 0.2373, 0.0891], ["Sn", 0.4897, 0.167, 0.2394], ["Sn", 0.0124, 0.5004, 0.0447], ["O", 0.8334, 0.1337, 0.0714], ["Sn", 0.121, 0.9525, 0.612], ["O", 0.2582, 0.0555, 0.6452], ["O", 0.485, 0.3036, 0.3397], ["Sn", 0.4269, 0.0167, 0.6984], ["O", 0.1515, 0.6269, 0.6106], ["O", 0.0276, 0.796, 0.6011], ["O", 0.8574, 0.5301, 0.9527], ["O", 0.5657, 0.4612, 0.5723], ["Ta", 0.7015, 0.6042, 0.528], ["Sn", 0.9832, 0.2019, 0.4522], ["O", 0.7843, 0.4636, 0.4957], ["O", 0.6927, 0.6351, 0.1152], ["O", 0.506, 0.0103, 0.1437], ["O", 0.9628, 0.8342, 0.3707], ["O", 0.9966, 0.0316, 0.5265], ["Ta", 0.3151, 0.5993, 0.9932], ["O", 0.4359, 0.8414, 0.3851], ["O", 0.576, 0.6638, 0.636], ["O", 0.7478, 0.4134, 0.2581], ["Ta", 0.2519, 0.2351, 0.628], ["Sn", 0.6647, 0.7437, 0.2599], ["O", 0.7406, 0.9019, 0.2771], ["O", 0.3689, 0.0996, 0.3469], ["O", 0.3988, 0.5397, 0.7406], ["O", 0.9466, 0.391, 0.7034], ["O", 0.9859, 0.3627, 0.4003], ["Sn", 0.2224, 0.1053, 0.8899], ["O", 0.5343, 0.3619, 0.8165], ["Sn", 0.6885, 0.0283, 0.1351], ["Sn", 0.5054, 0.3074, 0.5098], ["O", 0.7303, 0.8987, 0.0393], ["Sn", 0.7378, 0.0976, 0.635], ["O", 0.1535, 0.2165, 0.5001], ["Sn", 0.6892, 0.9534, 0.8693], ["O", 0.5319, 0.8731, 0.909], ["O", 0.6584, 0.2407, 0.5469], ["O", 0.3621, 0.0046, 0.8589], ["Ta", 0.0546, 0.3268, 0.8086], ["O", 0.0746, 0.793, 0.1126], ["O", 0.7311, 0.4997, 0.7062], ["Ta", 0.5547, 0.5099, 0.7436], ["O", 0.3571, 0.6343, 0.5118], ["O", 0.0957, 0.9881, 0.9235], ["O", 0.1253, 0.1836, 0.7421], ["O", 0.6354, 0.5829, 0.8715], ["O", 0.8146, 0.0229, 0.7805], ["O", 0.24, 0.8823, 0.2262], ["O", 0.1515, 0.5921, 0.0787], ["Sn", 0.6077, 0.7272, 0.9837], ["O", 0.1717, 0.6847, 0.3426], ["O", 0.655, 0.1438, 0.2483], ["Sn", 0.31, 0.9465, 0.3683], ["O", 0.9697, 0.6791, 0.8148], ["O", 0.7651, 0.6368, 0.3652], ["O", 0.7288, 0.243, 0.7583], ["Ta", 0.0577, 0.728, 0.4511], ["O", 0.2209, 0.6448, 0.8523], ["O", 0.8002, 0.6886, 0.6194], ["Ta", 0.1084, 0.7094, 0.749], ["O", 0.1674, 0.8593, 0.7583]]}, "run_times": ["r²SCAN and HSE06 on the channel's crystal in our DFT code (4 atoms): 11 s on 16 vCPUs (Intel Xeon).", "melt, quench and vibrations of the glass with PET-MAD, 6 runs (104 atoms): 1,802 to 2,399 s each on 4 vCPUs (AMD EPYC).", "r²SCAN relaxation of the glass in our DFT code, 6 runs (104 atoms): 273 to 554 s each on 16 vCPUs (Intel Xeon).", "levels of the glass in our DFT code, once with HSE06 and twice with dielectric-dependent PBE0, 6 runs (104 atoms): 422 to 854 s each on 16 vCPUs (Intel Xeon).", "melt and quench of the insulator on the channel with PET-MAD, 10 runs (284 atoms): 548 to 3,017 s each on 16 vCPUs (AMD EPYC, Intel Xeon).", "r²SCAN relaxation of the stack in our DFT code, 10 runs (374 atoms): 491 to 1,434 s each on 16 vCPUs (Intel Xeon)."]}